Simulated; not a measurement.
{"formula": "K4Ba2GeP4", "space_group": "Cc", "property": "electric field gradients and quadrupole couplings", "method": {"name": "r²SCAN+rVV10", "program": "dft", "known_error": "In our tests on 74 crystals, 83 quadrupole couplings of various elements lay typically 10% from the measured ones, and within 25% four times in five, though small ones can be far off."}, "notes": ["The gradients are for atoms at rest. Vzz is the tensor's principal value of largest size. A coupling is the size of eQVzz/h, for the isotope's tabulated quadrupole moment Q (Stone, IAEA, INDC(NDS)-0833, 2021). A site's number counts its element's sites in the structure's order."], "caution": "Some of these results are doubtful; see the notes after them.", "values": {"sites": {"K1": {"Vzz_1e21_V_per_m2": 2.39, "asymmetry": 0.89, "Vzz_axis": "at 84° to its shortest bond (to P)", "isotope": "39K", "quadrupole_coupling_size_MHz": 3.48, "highest_NQR_line_MHz": 1.96}, "K2": {"Vzz_1e21_V_per_m2": -2.1, "asymmetry": 0.19, "Vzz_axis": "at 32° to its shortest bond (to P)", "isotope": "39K", "quadrupole_coupling_size_MHz": 3.06, "highest_NQR_line_MHz": 1.54}, "K3": {"Vzz_1e21_V_per_m2": 2.13, "asymmetry": 0.54, "Vzz_axis": "at 86° to its shortest bond (to P)", "isotope": "39K", "quadrupole_coupling_size_MHz": 3.11, "highest_NQR_line_MHz": 1.63}, "K4": {"Vzz_1e21_V_per_m2": 2.1, "asymmetry": 0.47, "Vzz_axis": "at 85° to its shortest bond (to P)", "isotope": "39K", "quadrupole_coupling_size_MHz": 3.06, "highest_NQR_line_MHz": 1.59}, "Ba1": {"Vzz_1e21_V_per_m2": -11.4, "asymmetry": 0.89, "isotope": "137Ba", "quadrupole_coupling_size_MHz": 64.8, "highest_NQR_line_MHz": 36.5}, "Ba2": {"Vzz_1e21_V_per_m2": -8.86, "asymmetry": 0.48, "isotope": "137Ba", "quadrupole_coupling_size_MHz": 50.6, "highest_NQR_line_MHz": 26.2}, "Ge": {"Vzz_1e21_V_per_m2": -2.21, "asymmetry": 0.7, "isotope": "73Ge", "quadrupole_coupling_size_MHz": 10.5, "highest_NQR_line_MHz": 1.68}, "P1": {"Vzz_1e21_V_per_m2": 9.49, "asymmetry": 0.21}, "P2": {"Vzz_1e21_V_per_m2": 9.73, "asymmetry": 0.2}, "P3": {"Vzz_1e21_V_per_m2": 7.97, "asymmetry": 0.12}, "P4": {"Vzz_1e21_V_per_m2": 9.73, "asymmetry": 0.06}}}, "structure": {"cell": {"a": 10.106, "b": 17.364, "c": 7.756, "beta": 91.81}, "sites": [["K", "4a", 0, 0.0701, 0], ["K", "4a", 0.0805, 0.2379, 0.7061], ["K", "4a", 0.0939, 0.4277, 0.5428], ["K", "4a", 0.3005, 0.3551, 0.0198], ["Ba", "4a", 0.0067, 0.2615, 0.2066], ["Ba", "4a", 0.2915, 0.0263, 0.7043], ["Ge", "4a", 0.2986, 0.166, 0.3197], ["P", "4a", 0.0992, 0.0996, 0.4045], ["P", "4a", 0.2933, 0.2958, 0.4156], ["P", "4a", 0.2983, 0.1604, 0.0087], ["P", "4a", 0.491, 0.0985, 0.4309]], "relaxed_in": "r²SCAN+rVV10", "starting_structure": "a guess, made by putting other elements into another crystal's structure, and relaxing or resizing it with learned potentials"}, "ground_state": {"method": "r²SCAN+rVV10", "program": "dft", "energy_above_hull_meV_per_atom": 0, "magnetic_order": "none"}, "notes_on_the_results": {"notes": ["Where the asymmetry is near 1, Vzz's sign and axis say little.", "The remaining notes are on the crystal's structure and ground state.", "At its size, the gap in r²SCAN+rVV10 is typically 20 to 40% too narrow, by our tests, and can be under half the real one."]}, "run_times": {"this_property": ["r²SCAN+rVV10 single point with electric field gradients (22 atoms, 64 k-points): 48 s on 16 vCPUs (Intel Xeon)."]}}